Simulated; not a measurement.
{"formula": "CuPt3O6", "space_group": "Cmmm", "property": "relaxed structure and formation energy", "method": {"name": "r²SCAN", "program": "our DFT code", "known_error": "On oxides and halides in our tests, it missed measured formation enthalpies by 0.07 eV per atom and volumes by 1% on average. Its competing phases and elements may have used any of our builds. Put on one zero, their energies agreed within 0.13 meV per atom in nine of ten, but about one magnetic run in fifty ended in another state."}, "notes": ["A learned potential took the relaxation's first steps, and DFT finished it. No distortion of lower symmetry was looked for, except any that an order of spins or orbitals brings, so the crystal may be unstable against one.", "The values with spin–orbit coupling rest on a further run, with no atom moved and the spins started along c. All the others leave it out. In our tests on six compounds, our DFT code and VASP differed by 0.01 eV per atom on average in the coupling's effect on the formation energy.", "The hull is built from a list of measured and predicted phases of these elements, in the same method. Most of those were relaxed by a learned potential and then loosely by DFT, which in a few left the potential's cell as it was.", "In our tests the cohesive energies of 22 transition metals missed by 0.4 eV per atom on average, and a compound carries its elements' errors in proportion.", "The states at the Fermi level are averaged over about 0.1 eV.", "A label such as Pt1 counts that element's sites, in the structure's order.", "The formation energy is relative to fcc Cu, fcc Pt and O₂ molecules.", "Our list of phases has no other structure of this formula, so none was compared.", "r²SCAN binds monovalent Cu in oxides too weakly against divalent Cu and the metal, by about 0.1 eV for each Cu atom in our test against measurement. So it makes Cu₂O unstable against CuO and Cu, though the real one is stable.", "Without a U, r²SCAN can turn an insulating oxide or halide with moments into a metal.", "r²SCAN can give a metal moments that are too large, or that the real one lacks, and can choose the wrong order."], "caution": "Some of these results are doubtful; see the notes after them.", "structure": {"cell": {"a": 7.157, "b": 9.98, "c": 3.13}, "sites": [["Cu", "2a", 0, 0, 0], ["Pt", "2b", 0.5, 0, 0], ["Pt", "4f", 0.25, 0.25, 0.5], ["O", "4j", 0, 0.1464, 0.5], ["O", "8p", 0.2074, 0.3716, 0]], "relaxed_in": "r²SCAN", "before_relaxation": {"source": "a calculated one from the Open Quantum Materials Database", "space_group": "Cmmm", "cell": {"a": 7.19, "b": 10.038, "c": 3.156}, "sites": [["Cu", "2a", 0, 0, 0], ["Pt", "2b", 0.5, 0, 0], ["Pt", "4f", 0.25, 0.25, 0.5], ["O", "4j", 0, 0.1459, 0.5], ["O", "8p", 0.2079, 0.3721, 0]]}}, "values": {"formation_energy_eV_per_atom": -0.651, "energy_above_hull_meV_per_atom": 0, "cohesive_energy_eV_per_atom": 4.45, "band_gap_eV": 0.0, "states_at_fermi_level_per_eV_per_atom": 0.16, "unenhanced_sommerfeld_coefficient_mJ_per_K2_per_mol_of_atoms": 0.37, "density_g_per_cm3": 11.06, "volume_Å3_per_atom": 11.18, "magnetic_order": "ferromagnetic", "kind_of_order_is_decided_in_this_method": false, "net_moment_μB_per_formula_unit": 0.87, "formation_energy_with_spin_orbit_eV_per_atom": -0.664, "band_gap_with_spin_orbit_eV": 0.0, "states_at_fermi_level_with_spin_orbit_per_eV_per_atom": 0.16, "dimensions_of_bonding": 3, "is_polar": false, "nearest_neighbours_Å": {"Pt–O": 1.96, "Cu–O": 2.14}, "neighbours": {"Cu": "8 O (4 at 2.14 and 4 at 2.46 Å) [distorted CuO₈ cube]", "Pt1": "4 O at 1.96 Å [PtO₄ square, angles 82 to 98°]", "Pt2": "6 O (4 at 2.00 and 2 at 2.07 Å) [PtO₆ octahedron, angles 77 to 103°]", "O1": "2 Pt at 2.07 Å and 2 Cu at 2.14 Å", "O2": "3 Pt (1 at 1.96 and 2 at 2.00 Å) and 1 Cu at 2.46 Å"}, "shortest_distances_of_other_pairs_Å": {"Cu–Cu": 3.13, "Pt–Pt": 3.13, "Cu–Pt": 3.45}, "lowest_mixture_of_other_formulas": [{"formula": "PtO2", "space_group": "Pnnm", "share_of_atoms": 0.6, "formation_energy_eV_per_atom": -0.625, "structure_is_from": "the Materials Project"}, {"formula": "CuPtO2", "space_group": "Pmna", "share_of_atoms": 0.4, "formation_energy_eV_per_atom": -0.671, "structure_is_from": "the Materials Project"}], "energy_above_that_mixture_meV_per_atom": -8}, "notes_on_the_results": {"notes": ["Another state ties with parallel spins, which are shown by convention.", "In a separate calculation of its elastic constants at 0 K, a strain lowered the structure's energy, so it came out mechanically unstable. These values are for it undistorted.", "Through its 8 O, Cu shares edges with 2 Cu and 10 Pt. Through its 4 O, Pt1 shares edges with 2 Cu, and corners with 8 Pt (Pt–O–Pt 121°). Through its 6 O, Pt2 shares edges with 4 Cu and 2 Pt, and corners with 6 Pt (Pt–O–Pt 120 to 121°).", "The relaxed crystal is itself among the listed phases, one from OQMD.", "The magnetic order is undecided, since the lowest states are too close to rank with confidence.", "It has no gap, as the valence and conduction bands overlap, by at least 0.53 eV.", "With spin–orbit coupling it has no gap, as the valence and conduction bands, of both spins together, overlap by at least 0.50 eV. Without it there is none, as they overlap by at least 0.53 eV. The two overlaps come from different k-points, so a change in them needn't all be the coupling's."]}, "run_times": {"relaxation_and_ground_state": ["The learned potential PET-MAD, first guess at the structure, which DFT may not use (10 atoms): 11 s on 4 vCPUs (Intel Xeon).", "Our DFT code, r²SCAN single point, 9 runs (10 atoms): from 14 s (96 k-points, spin-polarised) to 25 s (256 k-points, spin-polarised, light settings) on 4 vCPUs (AMD EPYC), summing to 2.7 min.", "Our DFT code, r²SCAN single point, 11 runs (spin-polarised): from 10 s (20 atoms, 128 k-points, light settings) to 1.7 min (40 atoms, 196 k-points) on 16 vCPUs (AMD EPYC), summing to 4.7 min.", "Our DFT code, r²SCAN relaxation, 2 runs (spin-polarised): 13 s (10 atoms, 336 k-points, 5 steps) and 48 s (20 atoms, 392 k-points, 4 steps) on 16 vCPUs (AMD EPYC).", "Our DFT code, r²SCAN single point with band energies, 7 runs (10 atoms, 784 k-points, spin-polarised): from 13 s (bands at 19 k-points) to 35 s (bands at 322 k-points) on 16 vCPUs (AMD EPYC), summing to 2.5 min.", "Our DFT code, r²SCAN single point with density of states (10 atoms, 150 k-points, 1,200-point k-mesh for the density of states, spin-polarised): 14 s on 16 vCPUs (AMD EPYC).", "Our DFT code, r²SCAN+SOC single point with density of states (10 atoms, 150 k-points, 1,200-point k-mesh for the density of states): 93 s on 16 vCPUs (AMD EPYC).", "Our DFT code, r²SCAN+SOC single point with band energies (10 atoms, 150 k-points, bands at 19 k-points): 43 s on 16 vCPUs (AMD EPYC).", "Together these used 3.0 vCPU-hours."]}}